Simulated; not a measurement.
{"formula": "C9H10O2", "space_group": "P2_1", "property": "refractive index and optical absorption", "method": {"name": "r²SCAN+rVV10 by independent particles, moved to HSE06's gap, without excitons, local fields, phonons or spin–orbit coupling", "program": "dft", "known_error": "In our tests on three crystals of molecules or rare-gas atoms the refractive index was 6 to 9% too high, partly because their relaxed cells are denser than the measured ones."}, "notes": ["Local fields, which are strong in a molecule or a molecular ion, would lower the index most along its bonds, and can halve the birefringence, though they hardly changed a carbonate's.", "The onsets rest on HSE06's gap, which is too narrow in such crystals, and leave out excitons, which lower a real edge and so take back much of that error, or reverse it. In our two tests, that gap lay 0.3 and 0.4 eV above the measured edge of absorption.", "Coordinates of k are in the reciprocal axes of the conventional cell.", "The remaining notes are on the crystal's structure and ground state.", "In a crystal of molecules, the gap in r²SCAN+rVV10 was typically 35 to 45% narrower than by G₀W₀ in our tests."], "structure": {"cell": {"a": 6.284, "b": 7.071, "c": 8.45, "beta": 100}, "sites": [["C", "2a", 0.0342, 0, 0.1338], ["C", "2a", 0.0659, 0.4662, 0.5363], ["C", "2a", 0.099, 0.4747, 0.3779], ["C", "2a", 0.1939, 0.537, 0.8343], ["C", "2a", 0.215, 0.5486, 0.6581], ["C", "2a", 0.2817, 0.5625, 0.3401], ["C", "2a", 0.3461, 0.3841, 0.9108], ["C", "2a", 0.3959, 0.6398, 0.6187], ["C", "2a", 0.4309, 0.6459, 0.4609], ["H", "2a", -0.0204, 0.413, 0.2841], ["H", "2a", 0.0359, -0.0004, 0.0049], ["H", "2a", 0.0765, 0.8955, 0.4367], ["H", "2a", 0.0969, 0.8648, 0.1833], ["H", "2a", 0.1426, 0.1117, 0.1884], ["H", "2a", 0.2557, 0.6688, 0.8922], ["H", "2a", 0.308, 0.5667, 0.2166], ["H", "2a", 0.3859, 0.1132, 0.9204], ["H", "2a", 0.4266, 0.2157, 0.5671], ["H", "2a", 0.5094, 0.7078, 0.713], ["O", "2a", 0.287, 0.2128, 0.8628], ["O", "2a", 0.4888, 0.9153, 0.9908]], "relaxed_in": "r²SCAN+rVV10", "starting_structure": "a measured one from the Crystallography Open Database"}, "values": {"refractive_index_at_long_wavelengths": 1.71, "electronic_permittivity": 2.92, "refractive_index_at_589_nm": 1.74, "refractive_index_at_589_nm_by_polarisation": {"along b": 1.64, "at 8° from a": 1.74, "nearly perpendicular to the ab plane": 1.84}, "birefringence_at_long_wavelengths": 0.177, "birefringence_at_589_nm": 0.2, "abbe_number": 29, "onset_of_direct_absorption_at_1_per_μm_eV": 5.1, "onset_above_band_gap_eV": 0.01, "onset_of_direct_absorption_at_10_per_μm_eV": 5.25, "direct_absorption_at_589_nm_per_μm": 0, "efficiency_of_an_ideal_solar_cell_0.5_μm_thick_by_direct_absorption_percent": 0.0}, "ground_state": {"method": "r²SCAN+rVV10", "program": "dft", "energy_above_hull_meV_per_atom": 134, "magnetic_order": "none"}, "notes_on_the_results": {"notes": ["Every transition is moved up by 0.77 eV, which makes the least direct gap 5.10 eV, as in HSE06. That is also its band gap, to within 0.02 eV.", "The transition across r²SCAN+rVV10's least direct gap, at the zone-boundary point k = (0, 0, 0.5), is allowed: its Kane energy 2|p|²/m is 1.30 eV, as a mean over polarisations. That is summed over the 2 transitions within about 0.03 eV of the lowest.", "The polarisations' onsets lie close together: their spread, from where one reaches 1 per μm to where all do, is 0.04 eV.", "Up to 12 eV, the mean ε₂, smoothed by 0.1 eV, has peaks of 5.6 at 6.2 eV, 1.3 at 7.5 eV and 1.1 at 8.6 eV."]}, "run_times": {"this_property": ["HSE06 single point with band energies (42 atoms, 18 k-points, bands at 6 k-points): 19 s on 16 vCPUs (AMD EPYC).", "r²SCAN+rVV10 single point with independent-particle optics (42 atoms, 48 k-points, 24-point k-mesh for the optics, 153 bands, k·p interpolation between the k-points): 26 s on 16 vCPUs (AMD EPYC).", "r²SCAN+rVV10 single point with independent-particle optics (42 atoms, 48 k-points, 1 k-point for the optics, 62 empty bands): 19 s on 16 vCPUs (AMD EPYC).", "Together these used 17 vCPU-minutes."]}}